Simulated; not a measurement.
{"formula": "V4MoMn3", "space_group": "P4/mmm", "property": "orbital make-up of the electronic states", "method": {"name": "r²SCAN, with Löwdin's projections of the states", "program": "our DFT code", "known_error": "In our tests on 61 crystals, our DFT code and VASP agreed within 0.05 eV on a centre and 1 point on a share nine times in ten, but another choice of orbitals often changes a share by 10 to 60% of itself, and typically moves a centre by 0.1 eV, or by 0.3 for an early metal's d and 0.7 for a metal's p."}, "notes": ["Our DFT code projects the states on free atoms' orbitals, made orthogonal by Löwdin's method, and our own script averages over energy, so counts and shares are approximate.", "A shell's centre is the mean energy of the middle 80% of its filled states, over all its element's atoms, and its marks are the means around their 10% and 90% points. Its count includes its share of the bonds, so a formally empty shell has one too.", "Energies are from the Fermi level, and states are counted down to −12 eV, or −17 for V 3d and Mo 4d. A shell may have gaps between its marks, so its centre is a mean and needn't be a level. Weight in a distant band can pull a mark far out, and the centre too.", "Densities of states are of both spins, and are converged to about 5%, except beside narrow peaks and in dips. Those at the Fermi level are averaged over about 0.1 eV, so beside a steep edge they take in its tail.", "The rest of the states lies in shells that aren't named, such as most elements' outer s, or in no orbital, as between the atoms. Most metals' empty p shells aren't projected on, so their neighbours' counts and shares take in part of that weight.", "The remaining notes are on the crystal's structure and ground state.", "r²SCAN can give a metal moments that are too large, or that the real one lacks, and can choose the wrong order.", "r²SCAN's large moments on V made several metals' volumes over 5% too large in our tests."], "values": {"filled_shells": {"V 3d": {"electrons_per_atom": 3.9, "centre_eV": -1.88, "lower_mark_eV": -3.7, "upper_mark_eV": -0.6}, "Mo 4d": {"electrons_per_atom": 5.4, "centre_eV": -2.42, "lower_mark_eV": -4.1, "upper_mark_eV": -0.8}, "Mn 3d": {"electrons_per_atom": 5.8, "centre_eV": -2.45, "lower_mark_eV": -3.7, "upper_mark_eV": -1.0}}, "states_at_the_fermi_level_per_eV_per_atom": 0.4, "mean_states_per_eV_per_atom_in_ranges_from_the_fermi_level": {"−1.5 to 0 eV": 1.08, "−0.3 to 0 eV": 0.49, "0 to 0.3 eV": 0.36, "0 to 1.5 eV": 0.82}, "shares_at_the_fermi_level_percent": {"V 3d": 42, "Mn 3d": 26, "Mo 4d": 7, "the rest": 25}, "states_at_the_fermi_level_per_eV_per_atom_of_its_element": {"V 3d": 0.34, "Mo 4d": 0.23, "Mn 3d": 0.27}}, "structure": {"cell": {"a": 3.01, "c": 11.96}, "sites": [["V", "2g", 0, 0, 0.1271], ["V", "2g", 0, 0, 0.3758], ["Mo", "1c", 0.5, 0.5, 0], ["Mn", "1d", 0.5, 0.5, 0.5], ["Mn", "2h", 0.5, 0.5, 0.2549]], "relaxed_in": "r²SCAN", "starting_structure": "a calculated one from the Alexandria database"}, "ground_state": {"method": "r²SCAN", "program": "our DFT code", "energy_above_hull_meV_per_atom": 19, "magnetic_order": "antiferromagnetic"}, "notes_on_the_results": {"notes": ["Within 1.5 eV of the Fermi level the density of states, per eV and atom and averaged over about 0.1 eV, is highest (1.48) at −0.95 eV. Within 1.5 eV of the Fermi level it is lowest (0.33) at +0.30 eV."]}, "run_times": {"this_property": ["Our DFT code, r²SCAN single point with density of states (16 atoms, 432 k-points, 1,452-point k-mesh for the density of states, spin-polarised): 52 s on 16 vCPUs (AMD EPYC)."]}}